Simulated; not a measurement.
{"formula": "CaSnCl4", "space_group": "C2/m", "property": "relaxed structure and formation energy", "method": {"name": "r²SCAN+rVV10", "program": "dft", "known_error": "On layered crystals in our tests, it missed measured formation enthalpies by 0.08 eV per atom and volumes by 1.9% on average. Its competing phases and elements may have used any of our builds. Put on one zero, their energies agreed within 0.13 meV per atom in nine of ten, but about one magnetic run in fifty ended in another state."}, "notes": ["A learned potential took the relaxation's first steps, and DFT finished it. No distortion of lower symmetry was looked for, except any that an order of spins or orbitals brings, so the crystal may be unstable against one.", "The values with spin–orbit coupling rest on a further run, with no atom moved. All the others leave it out.", "The hull is built from a list of measured and predicted phases of these elements, in the same method. Most of those were relaxed by a learned potential and then loosely by DFT, which in a few left the potential's cell as it was.", "A label such as Cl1 counts that element's sites, in the structure's order.", "The formation energy is relative to fcc Ca, grey Sn and Cl₂ molecules.", "The gap of a halide in r²SCAN+rVV10 is typically 25 to 35% too narrow, by our tests."], "values": {"formation_energy_eV_per_atom": -1.951, "energy_above_hull_meV_per_atom": 62, "cohesive_energy_eV_per_atom": 3.77, "band_gap_eV": 3.2, "gap_is_direct": false, "least_direct_gap_eV": 3.34, "density_g_per_cm3": 2.91, "volume_Å3_per_atom": 28.56, "magnetic_order": "none", "formation_energy_with_spin_orbit_eV_per_atom": -1.945, "band_gap_with_spin_orbit_eV": 3.15, "least_direct_gap_with_spin_orbit_eV": 3.28, "dimensions_of_bonding": 2, "is_polar": false, "nearest_neighbours_Å": {"Ca–Cl": 2.73, "Sn–Cl": 2.84}, "neighbours": {"Ca": "6 Cl (2 at 2.73 and 4 at 2.75 Å) [CaCl₆ octahedron, angles 83 to 97°]", "Sn": "6 Cl (4 at 2.84 and 2 at 2.86 Å) [SnCl₆ octahedron, angles 81 to 99°]", "Cl1": "1 Ca at 2.73 Å and 2 Sn at 2.84 Å", "Cl2": "2 Ca at 2.75 Å and 1 Sn at 2.86 Å"}, "lowest_mixture_of_other_formulas": [{"formula": "SnCl2", "space_group": "Pnma", "share_of_atoms": 0.5, "formation_energy_eV_per_atom": -1.218, "structure_is_from": "the Materials Project"}, {"formula": "CaCl2", "space_group": "Pbca", "share_of_atoms": 0.5, "formation_energy_eV_per_atom": -2.808, "structure_is_by_analogy": true}], "energy_above_that_mixture_meV_per_atom": 62}, "structure": {"cell": {"a": 13.47, "b": 4.129, "c": 7.262, "beta": 121.92}, "sites": [["Ca", "2a", 0, 0, 0], ["Sn", "2d", 0, 0.5, 0.5], ["Cl", "4i", 0.1268, 0, 0.8053], ["Cl", "4i", 0.3764, 0, 0.7206]], "relaxed_in": "r²SCAN+rVV10", "before_relaxation": {"source": "a calculated one, made by putting other elements into a structure from the Materials Project or the Crystallography Open Database and relaxing it with the learned potential PET-OMat", "space_group": "C2/m", "cell": {"a": 14.867, "b": 4.2, "c": 7.343, "beta": 119.37}, "sites": [["Ca", "2a", 0, 0, 0], ["Sn", "2d", 0, 0.5, 0.5], ["Cl", "4i", 0.1126, 0, 0.7914], ["Cl", "4i", 0.3912, 0, 0.7337]]}}, "notes_on_the_results": {"notes": ["Through its 6 Cl, Ca shares edges with 2 Ca and 4 Sn. Through its 6 Cl, Sn shares edges with 4 Ca and 2 Sn.", "The strongest bonds, judged by their lengths, form layers, and the shortest contact between those is Cl–Cl at 3.65 Å.", "Another structure of this formula, one from OQMD in space group Cmmm, lies 6 meV per atom below the crystal. That structure has a formation energy of −1.957 eV per atom and 29.7 Å³ per atom, and is listed with 6 atoms in its primitive cell. On its own mesh of k-points, that structure's gap is 3.3 eV in r²SCAN+rVV10.", "The CaCl₂ in the mixture lies 10 meV per atom below a measured form, which is in space group Pnnm (COD 1011280).", "No moments survive from a start with parallel spins.", "The band gap is indirect, from a point near k = (0, 0.37, 0) to the zone-boundary point k = (1, 0, 0). The least direct gap lies at the zone-boundary point k = (0, 0, 0.5). Here k is in the reciprocal axes of the conventional cell."]}, "run_times": {"relaxation_and_ground_state": ["r²SCAN+rVV10 single point, 2 runs (6 atoms): 6 s (45 k-points) and 7 s (48 k-points, spin-polarised) on 4 vCPUs (AMD EPYC).", "r²SCAN+rVV10 relaxation (6 atoms, 48 k-points, 6 steps): 11 s on 4 vCPUs (AMD EPYC).", "r²SCAN+rVV10 relaxation (6 atoms, 225 k-points, 2 steps): 7 s on 16 vCPUs (Intel Xeon).", "r²SCAN+rVV10 single point with band energies, 2 runs (6 atoms, 48 k-points): 7 s (bands at 30 k-points) and 12 s (bands at 117 k-points) on 4 vCPUs (AMD EPYC).", "r²SCAN+rVV10+SOC single point with band energies (6 atoms, 45 k-points, bands at 10 k-points): 5 s on 16 vCPUs (AMD EPYC).", "Together these used 6.1 vCPU-minutes."]}}